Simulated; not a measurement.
{"formula": "Ba2NpO5", "space_group": "C2/c", "property": "relaxed structure and formation energy", "method": {"name": "r²SCAN+U (U = 1 eV on Np)", "program": "dft", "known_error": "On 18 oxides and halides of Np and Pu in our tests, each left out of the fit of its elements' energies, it missed measured formation enthalpies by 0.04 eV per atom on average, but, partly against estimated enthalpies, it put some halides 0.05 to 0.27 too low."}, "notes": ["A learned potential took the relaxation's first steps, and DFT finished it. No distortion of lower symmetry was looked for, except any that an order of spins or orbitals brings, so the crystal may be unstable against one.", "The values with spin–orbit coupling rest on a further run, with no atom moved and the spins started along c. All the others leave it out.", "The hull is built from a list of measured and predicted phases of these elements, in the same method. Most of those were relaxed by a learned potential and then loosely by DFT, which in a few left the potential's cell as it was.", "The energies of the metals with a U, and of O₂, F₂ and Cl₂, each have a shift that is fitted to measured formation enthalpies.", "A label such as O1 counts that element's sites, in the structure's order.", "The formation energy is relative to bcc Ba, Np's fitted energy and O₂'s fitted energy.", "Our list of phases has no other structure of this formula, so none was compared.", "The moments on neptunium are the spins alone, without the orbital moment, which opposes the spin and is usually as large or larger. The real moments on neptunium, and their order, may be quite different, or they may vanish.", "Neptunium has no stable isotope, so this crystal is radioactive.", "The formation energy isn't corrected for spin–orbit coupling.", "In our tests on NpO₂ and PuO₂, the gap in r²SCAN+U was 0.9 to 1.4 eV too narrow (against the measured gaps in McCleskey et al., J. Appl. Phys. 113, 013515, 2013).", "With spin–orbit coupling a gap in r²SCAN+U is usually too narrow, so it needn't be nearer the real one than the gap without.", "r²SCAN+U can choose the wrong magnetic order, or give one to a crystal that really has none."], "caution": "Some of these results are doubtful; see the notes after them.", "values": {"formation_energy_eV_per_atom": -3.226, "energy_above_hull_meV_per_atom": 0, "band_gap_eV": 2.74, "gap_is_direct": true, "least_direct_gap_eV": 2.74, "density_g_per_cm3": 6.81, "volume_Å3_per_atom": 18.04, "magnetic_order": "antiferromagnetic", "kind_of_order_is_decided_in_this_method": true, "net_moment_μB_per_formula_unit": 0.0, "band_gap_with_spin_orbit_eV": 2.29, "dimensions_of_bonding": 3, "is_polar": false, "nearest_neighbours_Å": {"Np–O": 1.98, "Ba–O": 2.62}, "neighbours": {"Ba": "7 O at 2.62 to 2.85 Å", "Np": "6 O (2 at 1.98, 2 at 2.05 and 2 at 2.21 Å) [NpO₆ octahedron, uneven bonds, angles 85 to 95°]", "O1": "2 Np at 2.21 Å (145° apart) and 2 Ba at 2.85 Å", "O2": "1 Np at 1.98 Å and 3 Ba (1 at 2.69, 1 at 2.81 and 1 at 2.82 Å)", "O3": "1 Np at 2.05 Å and 3 Ba (1 at 2.62, 1 at 2.64 and 1 at 2.76 Å)"}, "shortest_distances_of_other_pairs_Å": {"Ba–Ba": 3.81, "Ba–Np": 3.82}, "lowest_mixture_of_other_formulas": [{"formula": "Ba3NpO6", "space_group": "P2_1/c", "share_of_atoms": 0.625, "formation_energy_eV_per_atom": -3.19, "structure_is_from": "our own calculations"}, {"formula": "BaNpO4", "space_group": "Pbcm", "share_of_atoms": 0.375, "formation_energy_eV_per_atom": -3.227, "structure_is_from": "the Materials Project"}], "energy_above_that_mixture_meV_per_atom": -22}, "structure": {"cell": {"a": 12.176, "b": 5.971, "c": 8.443, "beta": 109.88}, "sites": [["Ba", "8f", 0.1666, 0.4651, 0.3317], ["Np", "4a", 0, 0, 0], ["O", "4e", 0, 0.1106, 0.25], ["O", "8f", 0.1279, 0.2198, 0.0335], ["O", "8f", 0.1288, 0.2358, 0.5926]], "relaxed_in": "r²SCAN+U (U = 1 eV on Np)", "before_relaxation": {"source": "a calculated one from the Alexandria database", "space_group": "C2/c", "cell": {"a": 12.314, "b": 6.032, "c": 8.507, "beta": 109.84}, "sites": [["Ba", "8f", 0.1674, 0.466, 0.3318], ["Np", "4a", 0, 0, 0], ["O", "4e", 0, 0.1061, 0.25], ["O", "8f", 0.1271, 0.2213, 0.0339], ["O", "8f", 0.1286, 0.2341, 0.5915]]}}, "notes_on_the_results": {"notes": ["Through its 7 O, Ba shares edges with 6 Ba and 3 Np, and corners with 1 Ba and 2 Np. Through its 6 O, Np shares edges with 6 Ba, and corners with 4 Ba and 2 Np (Np–O–Np 145°).", "The relaxed crystal is itself among the listed phases, one from Alexandria.", "Occupations of the f shells' natural orbitals, out of 1 for each spin, with U = 1 eV on Np: Np, majority 1.00, 0.45, 0.38, 0.26, 0.15, 0.14, 0.11 and minority 0.34, 0.28, 0.19, 0.14, 0.13, 0.10, 0.00. These 5f orbitals are found without spin–orbit coupling, which would mix them, so the real states are combinations of them.", "The electrons with a U may settle in several states, and this is the lowest that a search found in this cell.", "The band gap is direct, at the zone-boundary point k = (0.5, 0.5, 0). The valence bands are as high at the zone-boundary point k = (0.5, 0.5, −0.5), to within 0.01 eV. Here k is in the reciprocal axes of the conventional cell."]}, "run_times": {"relaxation_and_ground_state": ["The learned potential PET-OMat, first guess at the structure, which DFT may not use (16 atoms): 9 s on 4 vCPUs (Intel Xeon).", "r²SCAN+U single point, 8 runs (16 atoms): from 9 s (36 k-points, light settings) to 53 s (50 k-points, spin-polarised, light settings) on 4 vCPUs, summing to 4.9 min.", "r²SCAN+U single point, 10 runs (spin-polarised): from 15 s (32 atoms, 24 k-points, light settings) to 66 s (16 atoms, 162 k-points) on 16 vCPUs, summing to 6.0 min.", "r²SCAN+U search for the lowest filling of the orbitals, 2 runs (16 atoms, 15 k-points, spin-polarised, light settings): 31 s to 1.7 min each on 4 vCPUs.", "r²SCAN+U relaxation (16 atoms, 36 k-points, spin-polarised, 8 steps): 1.9 min on 16 vCPUs (Intel Xeon).", "r²SCAN+U single point with band energies, 3 runs (16 atoms, spin-polarised): from 20 s (30 k-points, bands at 15 k-points) to 2.0 min (162 k-points, bands at 153 k-points) on 16 vCPUs (Intel Xeon), summing to 4.2 min.", "r²SCAN+U+SOC single point with band energies, 2 runs (16 atoms, 30 k-points): 97 s (bands at 15 k-points) and 12 min (with a search for the band edges over many further k-points) on 16 vCPUs (Intel Xeon).", "Together these used 7.4 vCPU-hours."]}}